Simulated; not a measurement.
{"formula": "NiPtGa", "space_group": "Pnma", "property": "Bader charges", "method": {"name": "r²SCAN, with Bader's analysis of the density", "program": "our DFT code", "known_error": "In our tests on over 100 crystals, our DFT code's and VASP's mean charges of an element differed by 0.01 e in the median, and by about 0.3 e at most, in perchlorates, where our DFT code's match a calculation with all the electrons."}, "notes": ["A Bader charge is not an oxidation state: in a salt it's usually smaller, and in an alloy it also counts how the atoms share the space.", "Our own script averages the atoms' charges, and gives any maximum of the density on a bond between two like atoms of a non-metal or metalloid to those atoms.", "Electrons between the atoms, as in an electride, count as an atom's unless the density has a maximum there.", "The values leave out spin–orbit coupling."], "caution": "The crystal's structure or ground state is in some doubt; see the notes after the results.", "values": {"mean_charges_e": {"Ni": 0.04, "Pt": -0.72, "Ga": 0.68}, "mean_basin_volumes_Å3": {"Ni": 11.2, "Pt": 17.9, "Ga": 10.7}}, "structure": {"cell": {"a": 5.412, "b": 3.91, "c": 7.502}, "sites": [["Ni", "4c", 0.1614, 0.25, 0.0692], ["Pt", "4c", 0.0461, 0.25, 0.7186], ["Ga", "4c", 0.213, 0.25, 0.3985]], "relaxed_in": "r²SCAN", "starting_structure": "a calculated one from the Open Quantum Materials Database"}, "ground_state": {"method": "r²SCAN", "program": "our DFT code", "energy_above_hull_meV_per_atom": 18, "magnetic_order": "none"}, "notes_on_the_results": {"notes": ["The remaining notes are on the crystal's structure and ground state.", "Another structure of this formula, one from OQMD in space group C2/m, lies 7 meV per atom below the crystal."]}, "run_times": {"this_property": ["Our DFT code, r²SCAN single point with Bader charges (12 atoms, 560 k-points): 59 s on 4 vCPUs (AMD EPYC)."]}}